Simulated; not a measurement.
{"film": "amorphous In–Ga–Zn oxide (In:Ga:Zn = 5:1:6)", "defect": "one F in place of an O", "series": "F atoms in place of O in amorphous In–Ga–Zn oxide (In:Ga:Zn = 5:1:6), from site to site", "method": "Plane-wave PAW DFT in our DFT code, at the one k-point (¼, ¼, ¼) and at the film's own fixed lattice. r²SCAN found the structures, with the middle of a smooth cutoff at 330 eV in the searches and then at 540 eV. HSE06, DD-PBE0 and HISS are single points at those structures, at 510 eV. DD-PBE0 has 1/ε∞ = 0.256 of exact exchange, by the film's calculated ε∞, and HISS is a double range-separated hybrid. An even number of electrons was relaxed without spin, and then tested for a lower magnetic state in r²SCAN, but not in the hybrids. \"HSE06, relaxed\" is no single point, but has each structure converged again in HSE06. At each charge DFT relaxed starting structures about the site. Where a first round of those gave a form of the wanted sort, with an even number of electrons, a learned potential proposed more. The lowest form of that sort was taken, which needn't be the lowest in the cell. Where hops were searched, it then settled, step by step, into any lower minimum that it reaches with its charge kept, either over less than 0.2 eV or, if that minimum is no hop away, by a way no higher than its lowest hop. The film wasn't annealed about it. At +1 it's the ion F⁻ at the chosen O's site, or within 2.5 Å of it. At −1, r²SCAN searched for a form that traps two further electrons on metals, of which one lies within 4.2 Å of that site or of the ion. Where there is none, or the level (+1/−1) lies over the conduction edge, it's a shallow donor as far as this search shows, and any such trap is at most metastable. Its starts had the ion at or beside its site, so that form and level are for an ion that has had no time to diffuse away. Parting into a neutral vacancy and a distant ion is often lower, and is estimated apart, where both were calculated. That adds the vacancy's formation energy to that of the added ion that is its cell's lowest in r²SCAN, with no interaction or barrier. Charge 0 wasn't searched, since all three traps of one electron that we tested gave it to the band in a larger cell. A formation energy has the Fermi level at the same method's conduction edge, counts F from ½F₂ and O from ½O₂ at rest, and has Kumagai and Oba's correction for a charge's images. A level (q/q′) is the Fermi level at which those charges' lowest forms tie. Unless they say otherwise, levels are counted from the same method's conduction edge in the perfect cell, with its atoms at rest, so a positive one is in the band. The valence edge is that cell's highest filled level, and a level under it means that the holes would rather be in the band. Two charges' forms may lie at different places, and what is calculated from both then includes the energy of that move. The edges are from a 2×2×2 mesh through Γ. Electrons that spread over more than a quarter of the atoms are the band's, and give no value. Atoms' charges and spins, lengths and harmonic wavenumbers are r²SCAN's, the last with all but the defect's own atoms held. A free energy adds the ideal gases, those atoms' modes and an O₂'s spin states, less the chosen O's three modes for each O of the film that those atoms include or replace, and no other change in the film's vibrations or edges. To see whether the glass itself had relaxed, each of r²SCAN's forms was undone and relaxed, which can miss a gain. A form one hop away wasn't, and may include one. It's the end of a hop that was recorded, and others may end lower. In, Ga and Zn count as bonded to O, F or N within 2.65, 2.35 and 2.5 Å, and to Cl within 0.35 more. Two anions are bonded within 2.1 Å, or 2.3 with Cl. A metal's count of O leaves out an added O₂. Its bond to O is broken or made if it passes that length by 0.15 Å on both sides. Coordinates are in Å from the middle of the defect's anions, or from the O that has most of a lone hole, as are a form's distances to the chosen site and to other forms. The film's change leaves out any atom that is added or taken out, with its bonds.", "film's_making": "The film is modelled by 7 cubic, periodic and stoichiometric cells of 162 atoms, with no surface and no hydrogen of their own. A learned potential cooled each from a melt, at 10 K/ps from 1,900 to 700 K, at no pressure. 1 more of this film's cells was dropped for beginning to crystallise. r²SCAN relaxed the cells to zero pressure, though a cube keeps a shear stress of about 1 GPa, and aged them: it put a vacancy (neutral, and +2) or a proton at each O, or a hydride beside each metal atom, relaxed, undid that and relaxed again, and kept any form that was over 0.04 eV lower with no O–O or metal–metal bond. A wider search can still find lower ones. A sputtered or ALD film isn't made so, and its structure may differ.", "known_errors": "At 30 sites of ten such defects in three compositions, r²SCAN's search was repeated with up to twice the starts and other random shakes. Of their 55 forms, 51 kept their energy within 0.05 eV. The other four differed by 0.3 to 0.5 eV (20 to 35% of r²SCAN's mean gap), two each way, so a search can miss a lower form. The two that fell were among the five traps beside F or Cl, so the level (+1/−1) may well be too high, there by 0.15 eV. In cells four times as large, relaxed again in r²SCAN at the lower cutoff and with no new search, 55 formation energies moved by 0.13 eV, and 39 levels by 0.12 (root mean squares; both about 9% of that gap). Those of charged added O, of two holes and of two trapped electrons moved by up to 0.5. At the same structures, 16 r²SCAN levels differed in VASP by 0.04 eV, and 47 formation energies by 0.08 (root mean squares; 3 and 6% of that gap). From each method's conduction edge, 27 two-electron levels of added O, and of N, F or Cl in an O's place, lay on average 0.60 eV higher in r²SCAN than in the RPA with G₀W₀'s edge, and 0.42 higher in HSE06 (20 and 14% of G₀W₀'s gap). DD-PBE0's and HISS's differed from the RPA's by 2 and 4% of it (root mean squares).", "lab_check": "No energy or level of this defect in an amorphous film was compared with a measurement, so those and their trends with composition are unchecked. In crystals, the enthalpies of making ZnF₂ and GaF₃ from their metals' oxides and F₂, with O₂ given off, were compared with measured ones, at 298 K and with r²SCAN's harmonic modes. HSE06's were 2.5% off (0.05 eV for each F; a root mean square), within our bar of 0.2 eV, r²SCAN's and DD-PBE0's 3%, and HISS's 6%. In crystalline In₂O₃ and ZnO, r²SCAN's search found no form that traps further electrons. That agrees with measured films of In₂O₃ and (Mg,Zn)O, in which F is a shallow donor, though most of their F gives no carrier. HSE06's gap of amorphous InGaZnO₄ is 21% under measured ones, and DD-PBE0's and HISS's are 8 to 9% over.", "cell": {"atoms": "In30 Ga6 Zn36 O90", "side_Å": 12.78, "film's_density_g/cm³": 6.14}, "site": "cell 3, site 97 (In4), an O that was chosen at random, apart from its cell's others", "that_O_in_the_perfect_film": {"its_metals_(and_how_many_O_each_has)": "In at 1.99 Å (4 O), In at 2.19 Å (6 O), In at 2.20 Å (6 O), In at 2.24 Å (6 O)", "Bader_charge_e": -1.27, "electron's_potential_energy_over_the_mean_at_O_eV": -0.41, "atoms_within_3.5_Å_of_it_xyz": "O 0.00 0.00 0.00; In 1.70 0.40 0.95; In -0.37 -2.01 -0.80; In -0.75 1.07 -1.76; In -1.82 -0.22 1.29; O -2.29 -0.48 -0.84; O -1.02 -2.14 1.30; O 0.22 -0.99 -2.64; O 0.45 2.65 -1.10; O -1.92 1.82 1.70; O -0.12 0.06 3.27; O 2.25 -1.10 2.27; O 3.05 1.47 -0.17"}, "cell's_gap_eV": {"r²SCAN": 0.97, "HSE06": 2.08, "DD-PBE0": 2.82, "HISS": 2.95, "HSE06, relaxed": 2.13}, "calculated_static_permittivity_in_the_correction": 13.6, "charges": [{"charge": "+1", "starting_structures": "26", "it_is": "a fluoride ion", "its_anions": [{"atom": "F", "its_metals_(and_how_many_O_each_has)": "In at 2.08 Å (5 O), In at 2.08 Å (5 O)", "Bader_charge_e": -0.79}], "from_the_chosen_site_Å": 1.28, "film's_change": {"furthest_move": "O by 0.87 Å", "move_over_0.5_Å": "3 O and 2 In", "bonds_broken": "2 In–O and 2 Zn–O", "bonds_made": "3 In–O and 2 Zn–O"}, "its_own_atoms'_wavenumbers_cm⁻¹": [512, 227, 183], "formation_energy_eV": {"r²SCAN": -1.06, "HSE06": -0.73, "DD-PBE0": -0.4, "HISS": -0.18, "HSE06, relaxed": -0.7}, "of_which_the_images'_correction_in_r²SCAN_eV": 0.08, "to_add_for_a_free_energy_eV": {"against": "1 bar of F₂ and 0.2 bar of O₂", "100 °C": -0.07}}, {"charge": "−1", "starting_structures": "39, of which 24 shared their charge with a band, or had no bond to hold it", "it_is": "a fluoride ion, with two electrons trapped near it", "its_anions": [{"atom": "F", "its_metals_(and_how_many_O_each_has)": "In at 2.16 Å (4 O), In at 2.30 Å (4 O), In at 2.30 Å (4 O)", "Bader_charge_e": -0.81}], "trapped_electrons": {"of_the_highest_filled_level": "In with 4 O has 16% (and gains 0.54 e), In with 4 O has 15% (and gains 0.37 e)", "closest_of_those_metals": "In–In at 2.93 Å, against 3.63 in the perfect film"}, "from_the_chosen_site_Å": 1.18, "film's_change": {"furthest_move": "Zn by 0.78 Å", "move_over_0.5_Å": "2 Zn, 1 O and 1 In", "bonds_broken": "1 In–O and 2 Zn–O", "bonds_made": "1 In–O and 1 Zn–O"}, "atoms_within_3.5_Å_xyz": "F 0.00 0.00 0.00; In 1.91 -1.01 0.18; In -0.33 0.08 -2.27; In -1.90 -1.04 0.77; O -1.76 0.95 1.44; O -1.89 -1.24 -1.34; O 0.76 1.75 -1.87; Zn -0.02 0.97 2.57; Zn -1.67 2.32 0.13; O 2.27 0.49 1.78; O -0.82 -2.86 0.87; O 0.30 -0.95 3.05; In 0.20 -2.98 -1.16; O 3.22 0.33 -0.79", "its_own_atoms'_wavenumbers_cm⁻¹": [362, 250, 237], "trapped_electrons'_Kohn–Sham_level_from_the_conduction_edge_eV": {"r²SCAN": 0.07, "HSE06": -0.42, "DD-PBE0": -1.09, "HISS": -0.8, "HSE06, relaxed": -0.62}, "formation_energy_eV": {"r²SCAN": 0.45, "HSE06": 0.28, "DD-PBE0": -0.03, "HISS": 0.07, "HSE06, relaxed": 0.23}, "of_which_the_images'_correction_in_r²SCAN_eV": 0.1, "to_add_for_a_free_energy_eV": {"against": "1 bar of F₂ and 0.2 bar of O₂", "100 °C": -0.07}}], "between_the_charges'_forms_in_r²SCAN_Å": {"+1 and −1": 2.3}, "levels_from_the_conduction_edge_eV": {"(+1/−1)": {"r²SCAN": 0.76, "HSE06": 0.5, "DD-PBE0": 0.18, "HISS": 0.13, "HSE06, relaxed": 0.47}}, "stablest_of_these_charges_at_the_conduction_edge,_before_any_hop": {"r²SCAN": "+1", "HSE06": "+1", "DD-PBE0": "+1", "HISS": "+1", "HSE06, relaxed": "+1"}, "those_methods_agree_on_it": true, "formation_energy_of_this_site's_bare_vacancy,_before_any_settling_elsewhere,_by_charge_eV": {"+2": {"r²SCAN": 2.17, "HSE06": 2.5, "DD-PBE0": 3.17, "HISS": 3.54, "HSE06, relaxed": 2.56}, "0": {"r²SCAN": 2.82, "HSE06": 2.54, "DD-PBE0": 2.56, "HISS": 2.94, "HSE06, relaxed": 2.55}}, "energy_of_filling_it_from_½F₂,_with_electrons_at_the_conduction_edge_eV": {"from charge 0 to +1": {"r²SCAN": -3.88, "HSE06": -3.27, "DD-PBE0": -2.96, "HISS": -3.13, "HSE06, relaxed": -3.25}, "from charge +2 to +1": {"r²SCAN": -3.23, "HSE06": -3.23, "DD-PBE0": -3.57, "HISS": -3.72, "HSE06, relaxed": -3.26}}, "if_it_parts_into_that_vacancy_and_a_distant_ion": {"added_ions_compared_in_this_cell": 2, "level_(+1/−1)_with_that_sum,_from_the_conduction_edge_eV": {"r²SCAN": 0.32, "HSE06": 0.1, "DD-PBE0": -0.23, "HISS": -0.23, "HSE06, relaxed": 0.07}}, "notes": ["At charge +1, this is the form into which it settled while its hops were searched, 0.06 eV under the first search's lowest in r²SCAN. ", "At charge −1, in r²SCAN, the highest filled level lies over the conduction edge or within 0.3 eV of it, so in a larger cell the band may take its electrons.", "In r²SCAN, HSE06, DD-PBE0, HISS and relaxed HSE06 it's a shallow donor here, unless the ion can leave its site behind, and this form at −1 is at most metastable."], "note_on_the_runs": "A run of rough relaxations has up to four, with the time of all and the steps of the longest.", "run_times": ["rough r²SCAN relaxations of a search, in our DFT code, 35 runs (162 atoms): 123 to 2,008 s each on 4 vCPUs (AMD EPYC, Intel Xeon).", "relaxations with a learned potential, and not DFT (162 atoms): 4 s on one shared H100.", "r²SCAN relaxation and single point, in our DFT code, 3 runs (162 atoms): 182 to 373 s each on 8 vCPUs (AMD EPYC, Intel Xeon).", "single points in HSE06, DD-PBE0, HISS, with the search for lower states, in our DFT code, 3 runs (162 atoms): 41 to 76 s each on one H100.", "HSE06 relaxation and single point, in our DFT code, 3 runs (162 atoms): 26 to 32 s each on one H100.", "r²SCAN force constants by finite differences, in our DFT code, 4 runs (162 atoms): 144 to 402 s each on 8 vCPUs (AMD EPYC, Intel Xeon).", "the molecule F₂ in each method, with its modes, in our DFT code (2 atoms): 209 s on 8 vCPUs (AMD EPYC 9755).", "the molecule O₂ in each method, in our DFT code (2 atoms): 66 s on one H200.", "rough r²SCAN relaxations of a search, in our DFT code (162 atoms): 49 s on 8 vCPUs (AMD EPYC).", "r²SCAN relaxation and single point, in our DFT code (162 atoms): 16 s on one H200.", "single points in HSE06, DD-PBE0, HISS, with the search for lower states, in our DFT code (162 atoms): 36 s on one H200.", "HSE06 relaxation and single point, in our DFT code (162 atoms): 24 s on one H200.", "single points in r²SCAN, HSE06, DD-PBE0, HISS, with the search for lower states, in our DFT code (162 atoms): 139 s on one H200.", "single points in HSE06, with the search for lower states, in our DFT code (162 atoms): 37 s on one H200."]}